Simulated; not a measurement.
{"formula": "BaZrV2O8", "space_group": "P-3m1", "property": "electric field gradients and quadrupole couplings", "method": {"name": "r²SCAN", "program": "dft", "known_error": "In our tests on 74 crystals, 83 quadrupole couplings of various elements lay typically 10% from the measured ones, and within 25% four times in five, though small ones can be far off."}, "notes": ["The gradients are for atoms at rest. Vzz is the tensor's principal value of largest size. A coupling is the size of eQVzz/h, for the isotope's tabulated quadrupole moment Q (Stone, IAEA, INDC(NDS)-0833, 2021). A site's number counts its element's sites in the structure's order.", "The remaining notes are on the crystal's structure and ground state.", "In our tests on thirteen oxides of pentavalent V, the gap in r²SCAN was from 13% narrower than the measured one to 30% wider, and more often wider."], "values": {"sites": {"Ba": {"Vzz_1e21_V_per_m2": -15.2, "asymmetry": 0.0, "isotope": "137Ba", "quadrupole_coupling_size_MHz": 86.7, "highest_NQR_line_MHz": 43.4}, "Zr": {"Vzz_1e21_V_per_m2": -7.49, "asymmetry": 0.0, "isotope": "91Zr", "quadrupole_coupling_size_MHz": 31.9, "highest_NQR_line_MHz": 9.56}, "V": {"Vzz_1e21_V_per_m2": -0.168, "asymmetry": 0.0, "Vzz_axis": "along c (towards a neighbouring O)", "isotope": "51V", "quadrupole_coupling_size_MHz": 0.212, "highest_NQR_line_MHz": 0.045}, "O1": {"Vzz_1e21_V_per_m2": -0.072, "asymmetry": 0.0, "isotope": "17O", "quadrupole_coupling_size_MHz": 0.045, "highest_NQR_line_MHz": 0.013}, "O2": {"Vzz_1e21_V_per_m2": 2.5, "asymmetry": 0.28, "isotope": "17O", "quadrupole_coupling_size_MHz": 1.55, "highest_NQR_line_MHz": 0.457}}}, "structure": {"cell": {"a": 5.627, "c": 7.311}, "sites": [["Ba", "1a", 0, 0, 0], ["Zr", "1b", 0, 0, 0.5], ["V", "2d", "1/3", "2/3", 0.2462], ["O", "2d", "1/3", "2/3", 0.0217], ["O", "6i", 0.1648, 0.8352, 0.3196]], "relaxed_in": "r²SCAN", "starting_structure": "a calculated one, made by putting other elements into a structure from the Materials Project or the Crystallography Open Database and relaxing it with the learned potential PET-OMat"}, "ground_state": {"method": "r²SCAN", "program": "dft", "energy_above_hull_meV_per_atom": 0, "magnetic_order": "none"}, "notes_on_the_results": {"notes": ["By Löwdin's projections, V's d orbitals hold 3.27 electrons, and dxy + dx²−y² − (dxz + dyz)/2 − dz² is −0.14, with z along the axis of Vzz. These counts move charge from anions to cations, so they compare only between sites with like neighbours, and to about 0.03 electron. A positive imbalance makes Vzz more positive, but uneven p orbitals, which aren't counted, often outweigh it."]}, "run_times": {"this_property": ["r²SCAN single point with electric field gradients (12 atoms, 240 k-points): 11 s on 4 vCPUs (AMD EPYC).", "r²SCAN single point (12 atoms, 240 k-points): 13 s on 4 vCPUs (AMD EPYC).", "Together these used 96 vCPU-seconds."]}}